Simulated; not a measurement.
{"formula": "C13H11BrO2", "space_group": "P2_1", "property": "band gap", "method": {"name": "HSE06, without phonons or spin–orbit coupling, but for the values that name the coupling", "program": "dft", "known_error": ""}, "notes": ["Coordinates of k are in the reciprocal axes of the conventional cell."], "structure": {"cell": {"a": 7.437, "b": 6.565, "c": 10.635, "beta": 93.07}, "sites": [["C", "2a", 0.0395, 0.0017, 0.3532], ["C", "2a", 0.0413, 0.9741, 0.4905], ["C", "2a", 0.0562, 0.0108, 0.0921], ["C", "2a", 0.0667, 0.0177, 0.9623], ["C", "2a", 0.0894, 0.5202, 0.115], ["C", "2a", 0.1132, 0.4747, 0.7194], ["C", "2a", 0.1124, 0.5, 0.8534], ["C", "2a", 0.2054, 0.0741, 0.2914], ["C", "2a", 0.2223, 0.9522, 0.5603], ["C", "2a", 0.2554, 0.5101, 0.0608], ["C", "2a", 0.2698, 0.4986, 0.9322], ["C", "2a", 0.3743, 0.0655, 0.4992], ["C", "2a", 0.379, 0.0098, 0.3605], ["H", "2a", 0.0824, 0.531, 0.2164], ["H", "2a", 0.1981, 0.0232, 0.9234], ["H", "2a", 0.2006, 0.241, 0.2869], ["H", "2a", 0.207, -0.0027, 0.6582], ["H", "2a", 0.2362, 0.4283, 0.6767], ["H", "2a", 0.2508, 0.7877, 0.5607], ["H", "2a", 0.3536, 0.2298, 0.508], ["H", "2a", 0.4003, 0.4869, 0.8919], ["H", "2a", 0.3957, 0.8453, 0.3491], ["H", "2a", 0.4906, 0.0862, 0.317], ["H", "2a", 0.5033, 0.029, 0.548], ["O", "2a", 0.0991, 0.4656, 0.4536], ["O", "2a", 0.2115, 0.9992, 0.1638], ["Br", "2a", 0.4676, 0.5045, 0.1688]], "relaxed_in": "r²SCAN+rVV10", "starting_structure": "a measured one from the Crystallography Open Database"}, "values": {"band_gap_eV": 2.85, "gap_type": "indirect", "valence_top_at": "zone-boundary point k = (0.5, 0, 0)", "conduction_bottom_at": "zone-boundary point k = (0, 0, 0.5)", "least_direct_gap_eV": 2.98, "least_direct_gap_at": "zone-boundary point k = (0.5, 0, 0)", "band_gap_with_spin_orbit_eV": 2.85}, "ground_state": {"method": "r²SCAN+rVV10", "program": "dft", "energy_above_hull_meV_per_atom": 214, "band_gap_eV": 2.14, "magnetic_order": "none"}, "notes_on_the_results": {"notes": ["Spin–orbit coupling doesn't change the gap in r²SCAN on this structure, and so is taken not to change HSE06's.", "The remaining notes are on the crystal's structure and ground state.", "Its volume ends 7% smaller than in the measured structure from which it began. The calculation leaves out thermal and zero-point expansion."]}, "run_times": {"this_property": ["HSE06 single point with band energies (54 atoms, 18 k-points, bands at 7 k-points): 49 s on 16 vCPUs (AMD EPYC).", "r²SCAN single point, 2 runs (54 atoms): 7 s (18 k-points) and 20 s (80 k-points) on 16 vCPUs (AMD EPYC).", "r²SCAN single point with band energies, 3 runs (54 atoms, 18 k-points): from 8 s (bands at 10 k-points) to 18 s (bands at 73 k-points) on 16 vCPUs (AMD EPYC), summing to 42 s.", "r²SCAN+SOC single point with band energies (54 atoms, 18 k-points, with a search for the band edges over many further k-points): 1.8 min on 16 vCPUs (AMD EPYC).", "Together these used 61 vCPU-minutes.", "Of these, the runs added for a study of the band edges with spin–orbit coupling (methods run: r²SCAN, r²SCAN+SOC) used 47 vCPU-minutes.", "A calculation may also rest on runs that weren't added for it."]}}